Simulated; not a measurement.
{"material": "monolayer SnS₂ on Mo(110)", "family": "contacts to monolayer semiconductors", "design": {"channel": "SnS2", "contact": "Mo", "face": null}, "system": "monolayer SnS₂ on Mo(110)", "channel": "SnS₂", "contact": "Mo", "contact_structure": "bcc", "contact_face": "(110)", "method": "One unstrained sheet on a slab of the contact, relaxed in r²SCAN+rVV10 by our DFT code, with 0.1 eV of Gaussian smearing, from a structure that the learned potential PET-MAD had chosen and relaxed. The free sheet's HSE06 band edges, with spin–orbit shifts from r²SCAN in VASP, are placed by the electrostatic potential at the sheet's innermost atoms. The values are the cells' weighted mean.", "check_against_measurements": {"summary": "Against published spectra of 18 monolayers on clean conductors (such as those of Bruix et al.), hole barriers were 0.20 eV off (root mean square, and 0.64 at worst), and the change from one channel to another 0.13 eV off, while three monolayer transistors' electron barriers (Xing et al. and Liu et al.) were 0.16 to 0.63 eV under the calculated ones. The change from one contact to another is much less sure: in those spectra it was 0.23 eV off, no better than predicting no change (0.20), and in devices, mostly of thicker flakes that were calculated as one sheet, it was 0.34 eV off against 0.42, a gain that rests on one laboratory's series, with only 5 of 14 large calculated changes measured at half their size or more. One more measured contact gave no result, as its relaxation didn't settle. A later comparison, with one spectrum each of MoSSe, WSSe, PtTe₂, phosphorene, arsenene and PbI₂ (such as that of Sakano et al.), was worse: their hole barriers were 0.38 eV off (0.73 for phosphorene), and a change of channel 0.41 eV, against 0.73 for predicting none. Beyond those, only the dichalcogenides of Mo and W, PtSe₂, InSe and GaSe were compared. The other properties, the metallic compounds and most of the other contacts weren't.", "properties": {"electron barrier": {"bar": "missed, with an error of 0.23 eV in a change of contact in spectra, against 0.20 for predicting no change, though it met the bar in devices and, over all the spectra, for a change of channel", "least_change_taken_as_resolved": "0.45 eV"}, "hole barrier": {"bar": "missed, with an error of 0.23 eV in a change of contact in spectra, against 0.20 for predicting no change, though it met the bar in devices and, over all the spectra, for a change of channel", "least_change_taken_as_resolved": "0.45 eV"}}, "failed": {"a barrier's change between two contacts, against spectra": "an error in a change of 0.23 eV, against a bar of 0.40 and 0.20 for predicting no change, though it beat that against devices"}}, "limits": "This is an ideal, clean and static contact to an undoped sheet, unlike a metal that is evaporated straight onto one. The free sheet's edges are moved rigidly, which leaves out the contact's screening of the gap and the mixing of their states. Barriers read from transistors can be far lower. Only pure Fe, Co and Ni have spin, and no charge density wave is looked for, though a contact's free top layer can relax into one. The sheet can shift one thin slab's work function by up to about 0.3 eV.", "caution": "Some of these results are doubtful; see the notes after them.", "definitions": "The electron barrier is the sheet's conduction edge less the Fermi level, and the hole barrier the Fermi level less its valence edge. The spacing is between the two facing planes of atoms. The work of separation parts the two without letting either relax.", "free_sheet": {"structure": "1T", "lattice_A": [3.655, 3.655], "ionisation_energy_eV": 7.399, "electron_affinity_eV": 4.935}, "values": {"electron_barrier_eV": 0.934, "hole_barrier_eV": 1.529, "work_function_of_slab_underside_eV": 4.574, "vacuum_level_change_on_adding_sheet_eV": 1.341, "rigid_work_of_separation_J_per_m2": 7.712, "spacing_between_outer_planes_A": 1.686}, "cells": [{"contact_thickness": "4 planes", "contact_strains": [0.0277, 0.0069], "area_A2": 57.85, "weight": 0.5, "values": {"electron_barrier_eV": 0.957, "hole_barrier_eV": 1.506, "work_function_of_slab_underside_eV": 4.569, "vacuum_level_change_on_adding_sheet_eV": 1.368, "rigid_work_of_separation_J_per_m2": 7.786, "spacing_between_outer_planes_A": 1.681}, "largest_force_eV_per_A": 0.023, "structure_from_learned_potential": {"cell_A": [[-0.0, 6.331, 0.0], [-9.138, -3.165, 0.0], [0.0, 0.0, 27.523]], "symbols": ["Sn", "S", "S", "Sn", "S", "S", "Sn", "S", "S", "Sn", "S", "S", "Sn", "S", "S", "Mo", "Mo", "Mo", "Mo", "Mo", "Mo", "Mo", "Mo", "Mo", "Mo", "Mo", "Mo", "Mo", "Mo", "Mo", "Mo", "Mo", "Mo", "Mo", "Mo", "Mo", "Mo", "Mo", "Mo", "Mo", "Mo", "Mo", "Mo", "Mo", "Mo", "Mo", "Mo"], "positions_A": [[-12.587, 1.887, 18.829], [-12.584, 4.007, 20.288], [-12.099, 3.222, 15.208], [-8.883, 1.957, 19.026], [-8.94, 4.04, 20.523], [-6.263, 3.217, 15.212], [-10.679, 5.046, 18.914], [-10.784, 7.181, 20.344], [-9.229, 7.9, 15.13], [-5.317, 1.897, 18.882], [-5.253, 4.016, 20.342], [-2.985, 3.136, 15.208], [-7.152, 5.101, 19.005], [-7.066, 7.203, 20.477], [-6.234, 6.327, 15.225], [-6.91, -1.564, 13.517], [-4.588, 0.003, 13.48], [-6.973, 1.591, 13.597], [0.002, 0.065, 13.401], [-2.211, 1.594, 13.527], [-4.602, 3.175, 13.475], [0.005, 3.104, 13.383], [-2.201, 4.752, 13.618], [-6.854, 3.166, 11.308], [-4.569, -1.583, 11.308], [-6.854, 0.0, 11.308], [-9.138, 1.583, 11.308], [-2.284, 0.0, 11.308], [-4.569, 1.583, 11.308], [-9.138, -1.583, 11.308], [-2.284, 3.166, 11.308], [-6.854, 1.583, 9.084], [-4.569, 3.166, 9.084], [-6.854, -1.583, 9.084], [-9.138, 0.0, 9.084], [-2.284, 4.748, 9.084], [-4.569, 0.0, 9.084], [-9.138, -3.166, 9.084], [-2.284, 1.583, 9.084], [-6.854, 0.0, 7.0], [-4.569, 1.583, 7.0], [-6.854, 3.166, 7.0], [-9.138, -1.583, 7.0], [-2.284, 3.166, 7.0], [-4.569, -1.583, 7.0], [-9.138, 1.583, 7.0], [-2.284, 0.0, 7.0]]}, "structure_after_dft": {"cell_A": [[-0.0, 6.331, 0.0], [-9.138, -3.165, 0.0], [0.0, 0.0, 27.523]], "symbols": ["Sn", "S", "S", "Sn", "S", "S", "Sn", "S", "S", "Sn", "S", "S", "Sn", "S", "S", "Mo", "Mo", "Mo", "Mo", "Mo", "Mo", "Mo", "Mo", "Mo", "Mo", "Mo", "Mo", "Mo", "Mo", "Mo", "Mo", "Mo", "Mo", "Mo", "Mo", "Mo", "Mo", "Mo", "Mo", "Mo", "Mo", "Mo", "Mo", "Mo", "Mo", "Mo", "Mo"], "positions_A": [[-12.567, 1.744, 18.513], [-12.536, 3.869, 19.96], [-12.069, 3.214, 15.286], [-8.869, 1.831, 18.7], [-8.913, 3.906, 20.204], [-6.213, 3.209, 15.289], [-10.64, 4.908, 18.568], [-10.756, 7.03, 20.02], [-9.146, 7.91, 15.179], [-5.255, 1.75, 18.526], [-5.245, 3.861, 19.999], [-2.942, 3.136, 15.288], [-7.143, 4.929, 18.633], [-7.024, 7.044, 20.092], [-6.2, 6.306, 15.288], [-6.896, -1.574, 13.596], [-4.568, 0.003, 13.543], [-6.928, 1.588, 13.687], [0.002, 0.114, 13.514], [-2.244, 1.592, 13.591], [-4.574, 3.169, 13.546], [-0.006, 3.058, 13.508], [-2.215, 4.756, 13.69], [-6.854, 3.166, 11.393], [-4.569, -1.583, 11.393], [-6.854, 0.0, 11.393], [-9.138, 1.583, 11.393], [-2.284, 0.0, 11.393], [-4.569, 1.583, 11.393], [-9.138, -1.583, 11.393], [-2.284, 3.166, 11.393], [-6.854, 1.583, 9.187], [-4.569, 3.166, 9.187], [-6.854, -1.583, 9.187], [-9.138, 0.0, 9.187], [-2.284, 4.748, 9.187], [-4.569, 0.0, 9.187], [-9.138, -3.166, 9.187], [-2.284, 1.583, 9.187], [-6.854, 0.0, 7.115], [-4.569, 1.583, 7.115], [-6.854, 3.166, 7.115], [-9.138, -1.583, 7.115], [-2.284, 3.166, 7.115], [-4.569, -1.583, 7.115], [-9.138, 1.583, 7.115], [-2.284, 0.0, 7.115]]}}, {"contact_thickness": "5 planes", "contact_strains": [0.0277, 0.0069], "area_A2": 57.85, "weight": 0.5, "values": {"electron_barrier_eV": 0.911, "hole_barrier_eV": 1.552, "work_function_of_slab_underside_eV": 4.579, "vacuum_level_change_on_adding_sheet_eV": 1.314, "rigid_work_of_separation_J_per_m2": 7.637, "spacing_between_outer_planes_A": 1.69}, "largest_force_eV_per_A": 0.036, "structure_from_learned_potential": {"cell_A": [[-0.0, 6.331, 0.0], [-9.138, -3.165, 0.0], [0.0, 0.0, 29.72]], "symbols": ["Sn", "S", "S", "Sn", "S", "S", "Sn", "S", "S", "Sn", "S", "S", "Sn", "S", "S", "Mo", "Mo", "Mo", "Mo", "Mo", "Mo", "Mo", "Mo", "Mo", "Mo", "Mo", "Mo", "Mo", "Mo", "Mo", "Mo", "Mo", "Mo", "Mo", "Mo", "Mo", "Mo", "Mo", "Mo", "Mo", "Mo", "Mo", "Mo", "Mo", "Mo", "Mo", "Mo", "Mo", "Mo", "Mo", "Mo", "Mo", "Mo", "Mo", "Mo"], "positions_A": [[-12.818, 2.095, 21.116], [-12.816, 4.21, 22.584], [-12.118, 3.229, 17.411], [-9.135, 2.152, 21.215], [-9.159, 4.235, 22.72], [-6.627, 3.208, 17.404], [-10.942, 5.258, 21.174], [-10.997, 7.393, 22.606], [-9.509, 7.826, 17.383], [-5.512, 2.106, 21.138], [-5.488, 4.213, 22.614], [-3.104, 3.111, 17.408], [-7.356, 5.27, 21.209], [-7.311, 7.393, 22.655], [-6.305, 6.333, 17.415], [-6.868, -1.535, 15.67], [-4.599, 0.007, 15.688], [-6.835, 1.566, 15.689], [0.118, 0.004, 15.754], [-2.179, 1.596, 15.75], [-4.689, 3.166, 15.683], [0.041, 3.122, 15.645], [-2.243, 4.732, 15.846], [-6.854, 3.166, 13.511], [-4.569, -1.583, 13.511], [-6.854, 0.0, 13.511], [-9.138, 1.583, 13.511], [-2.284, 0.0, 13.511], [-4.569, 1.583, 13.511], [-9.138, -1.583, 13.511], [-2.284, 3.166, 13.511], [-6.854, 1.583, 11.315], [-4.569, 3.166, 11.315], [-6.854, -1.583, 11.315], [-9.138, 0.0, 11.315], [-2.284, 4.748, 11.315], [-4.569, 0.0, 11.315], [-9.138, -3.166, 11.315], [-2.284, 1.583, 11.315], [-6.854, 0.0, 9.077], [-4.569, 1.583, 9.077], [-6.854, 3.166, 9.077], [-9.138, -1.583, 9.077], [-2.284, 3.166, 9.077], [-4.569, -1.583, 9.077], [-9.138, 1.583, 9.077], [-2.284, 0.0, 9.077], [-6.854, -1.583, 7.0], [-4.569, 0.0, 7.0], [-6.854, 1.583, 7.0], [-9.138, -3.166, 7.0], [-2.284, 1.583, 7.0], [-4.569, 3.166, 7.0], [-9.138, 0.0, 7.0], [-2.284, 4.748, 7.0]]}, "structure_after_dft": {"cell_A": [[-0.0, 6.331, 0.0], [-9.138, -3.165, 0.0], [0.0, 0.0, 29.72]], "symbols": ["Sn", "S", "S", "Sn", "S", "S", "Sn", "S", "S", "Sn", "S", "S", "Sn", "S", "S", "Mo", "Mo", "Mo", "Mo", "Mo", "Mo", "Mo", "Mo", "Mo", "Mo", "Mo", "Mo", "Mo", "Mo", "Mo", "Mo", "Mo", "Mo", "Mo", "Mo", "Mo", "Mo", "Mo", "Mo", "Mo", "Mo", "Mo", "Mo", "Mo", "Mo", "Mo", "Mo", "Mo", "Mo", "Mo", "Mo", "Mo", "Mo", "Mo", "Mo"], "positions_A": [[-12.269, 1.568, 20.73], [-12.226, 3.708, 22.15], [-12.151, 3.241, 17.516], [-8.528, 1.608, 20.857], [-8.617, 3.714, 22.328], [-7.054, 3.213, 17.509], [-10.354, 4.734, 20.713], [-10.432, 6.845, 22.191], [-9.63, 7.786, 17.471], [-4.978, 1.593, 20.759], [-4.917, 3.686, 22.262], [-3.15, 3.112, 17.493], [-6.782, 4.774, 20.872], [-6.722, 6.874, 22.347], [-6.334, 6.36, 17.513], [-6.833, -1.524, 15.779], [-4.609, 0.023, 15.765], [-6.787, 1.592, 15.753], [0.136, 0.014, 15.901], [-2.226, 1.602, 15.845], [-4.678, 3.16, 15.733], [0.035, 3.096, 15.765], [-2.309, 4.75, 15.944], [-6.854, 3.166, 13.616], [-4.569, -1.583, 13.616], [-6.854, 0.0, 13.616], [-9.138, 1.583, 13.616], [-2.284, 0.0, 13.616], [-4.569, 1.583, 13.616], [-9.138, -1.583, 13.616], [-2.284, 3.166, 13.616], [-6.854, 1.583, 11.427], [-4.569, 3.166, 11.427], [-6.854, -1.583, 11.427], [-9.138, 0.0, 11.427], [-2.284, 4.748, 11.427], [-4.569, 0.0, 11.427], [-9.138, -3.166, 11.427], [-2.284, 1.583, 11.427], [-6.854, 0.0, 9.215], [-4.569, 1.583, 9.215], [-6.854, 3.166, 9.215], [-9.138, -1.583, 9.215], [-2.284, 3.166, 9.215], [-4.569, -1.583, 9.215], [-9.138, 1.583, 9.215], [-2.284, 0.0, 9.215], [-6.854, -1.583, 7.145], [-4.569, 0.0, 7.145], [-6.854, 1.583, 7.145], [-9.138, -3.166, 7.145], [-2.284, 1.583, 7.145], [-4.569, 3.166, 7.145], [-9.138, 0.0, 7.145], [-2.284, 4.748, 7.145]]}}], "notes_on_the_results": {"notes": ["a bond in the sheet has changed by over 10%, so the barriers only say where the free sheet's edges would lie"]}, "run_times": ["starting structure from the learned potential PET-MAD, 2 runs (47 to 55 atoms): 65 to 68 s each on 16 vCPUs (AMD EPYC).", "r²SCAN+rVV10 relaxation in our DFT code, 2 runs (47 to 55 atoms): 365 to 1,004 s each on 16 vCPUs (Intel Xeon).", "r²SCAN+rVV10 single point in our DFT code, 2 runs (47 to 55 atoms): 87 to 120 s each on 16 vCPUs (AMD EPYC).", "r²SCAN+rVV10 single points on the whole and its two parts in our DFT code, 2 runs (47 to 55 atoms): 131 to 135 s each on 16 vCPUs (AMD EPYC)."]}